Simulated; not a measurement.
{"formula": "V8Ga", "space_group": "I4/mmm", "property": "magnetic ground state among collinear orders", "method": {"name": "r²SCAN", "program": "dft", "known_error": "On metals of V to Ni other than oxides and halides in our tests, it told rightly whether a magnet has a net moment or is an antiferromagnet in 82 of 96, made strong magnets' net moments 14% too large on average, and gave moments to 13 of 22 that have no magnetic order. Its competing phases and elements may have used any of our builds. Put on one zero, their energies agreed within 0.13 meV per atom in nine of ten, but about one magnetic run in fifty ended in another state."}, "notes": ["The moments are spins alone, and a site's is that within a sphere whose radius is about 0.4 of its atom's shortest bond.", "A label such as V1 counts that element's sites, in the structure's order.", "Plain r²SCAN's moments in the antiferromagnetic metals that we tested were about right where the measured ones are large, but 1 to 2 μB too high where those are about 2 μB or less. Plain r²SCAN also gives moments, small or large, to many metals that have no magnetic order."], "caution": "Some of these results are doubtful; see the notes after them.", "values": {"magnetic_order": "antiferromagnetic", "kind_of_order_is_decided_in_this_method": true, "net_moment_μB_per_formula_unit": 0.0, "site_moments_μB": {"V1": [0.8, -0.8], "V2": [0.23, -0.23, 0.0]}, "list_of_orders": [{"order": "the ground state's order (spins opposed in half of the V1–V1 pairs at 2.51 Å)", "energy_meV_per_magnetic_atom": -8.2}, {"order": "no moments", "energy_meV_per_magnetic_atom": 0}]}, "structure": {"cell": {"a": 8.929, "c": 3.059}, "sites": [["V", "8h", 0.3297, 0.3297, 0], ["V", "8i", 0.3357, 0, 0], ["Ga", "2a", 0, 0, 0]], "relaxed_in": "r²SCAN", "starting_structure": "a calculated one from the Alexandria database"}, "ground_state": {"method": "r²SCAN", "program": "dft", "energy_above_hull_meV_per_atom": 34}, "notes_on_the_results": {"notes": ["By their coarse meshes of k-points, the list's energies can be several meV off.", "Spins are opposed in half of the V1–V1 pairs at 2.53 Å and in all at 3.04 Å. DFT often gives a metal weak moments that the real one lacks, so this one's may not be real.", "This is the lowest state found from 33 collinear starts. The list's distances and energies, per magnetic atom, are from rougher runs with fewer k-points, on the structure relaxed from parallel spins. With the two compared states relaxed and with the full k-points, this state lies 11.4 meV per magnetic atom below the state without moments. The atoms that count as magnetic here are half of the V.", "In its magnetic order, a distortion strains the crystal by up to 0.7% and shifts atoms by up to 0.01 Å, which is averaged out in the structure that is given."]}}